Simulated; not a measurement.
{"formula": "CoNiGa2", "space_group": "P4/mmm", "property": "relaxed structure and formation energy", "method": {"name": "r²SCAN", "program": "dft", "known_error": "On magnetic metals in our tests, it missed measured formation enthalpies by 0.08 eV per atom and volumes by 2% on average. Its competing phases and elements may have used any of our builds. Put on one zero, their energies agreed within 0.13 meV per atom in nine of ten, but about one magnetic run in fifty ended in another state."}, "notes": ["A learned potential took the relaxation's first steps, and DFT finished it. No distortion of lower symmetry was looked for, except any that an order of spins or orbitals brings, so the crystal may be unstable against one.", "The hull is built from a list of measured and predicted phases of these elements, in the same method. Most of those were relaxed by a learned potential and then loosely by DFT, which in a few left the potential's cell as it was.", "In our tests the cohesive energies of 22 transition metals missed by 0.4 eV per atom on average, and a compound carries its elements' errors in proportion.", "The states at the Fermi level are averaged over about 0.1 eV.", "The formation energy is relative to ferromagnetic fcc Co (lower in r²SCAN than its usual form), ferromagnetic fcc Ni and α-Ga.", "r²SCAN puts the magnetic metals Cr, Fe and Co too low in energy beside many of their compounds, so one that has been made can seem unstable, most of all where that element is among its competing phases. In our tests, the formation energies of CoSb, Co₂P, Zr₂Co, HfCo₂, FeGe, FeSi and Cr₃Si lay about 0.1 to 0.2 eV per atom above measured ones, but those of Pt's alloys with Cr or Fe (CrPt₃, FePt, FePt₃ and Fe₃Pt) lay about as far below.", "r²SCAN can give a metal moments that are too large, or that the real one lacks, and can choose the wrong order."], "values": {"formation_energy_eV_per_atom": -0.288, "energy_above_hull_meV_per_atom": 26, "cohesive_energy_eV_per_atom": 4.05, "band_gap_eV": 0.0, "states_at_fermi_level_per_eV_per_atom": 0.27, "unenhanced_sommerfeld_coefficient_mJ_per_K2_per_mol_of_atoms": 0.64, "density_g_per_cm3": 8.98, "volume_Å3_per_atom": 11.88, "magnetic_order": "ferromagnetic", "kind_of_order_is_decided_in_this_method": true, "net_moment_μB_per_formula_unit": 1.16, "dimensions_of_bonding": 3, "is_polar": false, "nearest_neighbours_Å": {"Co–Ga": 2.49, "Ni–Ga": 2.49}, "neighbours": {"Co": "8 Ga at 2.49 Å and 4 Ni at 2.84 Å", "Ni": "8 Ga at 2.49 Å and 4 Co at 2.84 Å", "Ga": "4 Co at 2.49 Å, 4 Ni at 2.49 Å and 4 Ga at 2.84 Å"}, "shortest_distances_of_other_pairs_Å": {"Co–Co": 2.94, "Ni–Ni": 2.94}, "lowest_mixture_of_other_formulas": [{"formula": "Ni2Ga3", "space_group": "P-3m1", "share_of_atoms": 0.625, "formation_energy_eV_per_atom": -0.426, "structure_is_from": "the Materials Project"}, {"formula": "CoGa", "space_group": "Pm-3m", "share_of_atoms": 0.25, "formation_energy_eV_per_atom": -0.189, "structure_is_from": "the Materials Project"}, {"formula": "Co", "share_of_atoms": 0.125}], "energy_above_that_mixture_meV_per_atom": 26}, "structure": {"cell": {"a": 4.023, "c": 2.937}, "sites": [["Co", "1a", 0, 0, 0], ["Ni", "1c", 0.5, 0.5, 0], ["Ga", "2e", 0, 0.5, 0.5]], "relaxed_in": "r²SCAN", "before_relaxation": {"source": "a calculated one from the Alexandria database", "space_group": "P4/mmm", "cell": {"a": 4.086, "c": 2.935}, "sites": [["Co", "1a", 0, 0, 0], ["Ni", "1c", 0.5, 0.5, 0], ["Ga", "2e", 0, 0.5, 0.5]]}}, "notes_on_the_results": {"notes": ["Another structure of this formula, one from the Materials Project in space group P4/mmm too but with its atoms arranged differently, lies 9 meV per atom above the crystal."]}, "run_times": {"relaxation_and_ground_state": ["The learned potential PET-OMat, first guess at the structure, which DFT may not use (4 atoms): 8 s on 4 vCPUs (Intel Xeon).", "r²SCAN single point, 14 runs: from 5 s (4 atoms, 882 k-points, light settings) to 30 s (8 atoms, 512 k-points, spin-polarised, light settings) on 4 vCPUs, summing to 3.2 min.", "r²SCAN single point, 2 runs (spin-polarised): 11 s (8 atoms, 864 k-points) and 16 s (16 atoms, 256 k-points, light settings) on 16 vCPUs (AMD EPYC).", "r²SCAN relaxation (4 atoms, 784 k-points, spin-polarised, 5 steps): 13 s on 4 vCPUs (AMD EPYC).", "r²SCAN relaxation, 3 runs (spin-polarised): from 9 s (4 atoms, 4,320 k-points, 4 steps) to 16 s (8 atoms, 900 k-points, 5 steps) on 16 vCPUs (AMD EPYC), summing to 40 s.", "r²SCAN single point with band energies (4 atoms, 4,320 k-points, bands at 397 k-points, spin-polarised): 12 s on 16 vCPUs (AMD EPYC).", "Together these used 35 vCPU-minutes."]}}